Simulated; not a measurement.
{"formula": "HfFe4B2", "space_group": "P4_2/mnm", "property": "Bader charges", "method": {"name": "r²SCAN, with Bader's analysis of the density", "program": "our DFT code", "known_error": "In our tests on over 100 crystals, our DFT code's and VASP's mean charges of an element differed by 0.01 e in the median, and by about 0.3 e at most, in perchlorates, where our DFT code's match a calculation with all the electrons."}, "notes": ["A Bader charge is not an oxidation state: in a salt it's usually smaller, and in an alloy it also counts how the atoms share the space.", "Our own script averages the atoms' charges, and gives any maximum of the density on a bond between two like atoms of a non-metal or metalloid to those atoms.", "Electrons between the atoms, as in an electride, count as an atom's unless the density has a maximum there.", "The values leave out spin–orbit coupling.", "The remaining notes are on the crystal's structure and ground state.", "r²SCAN puts the magnetic metals Cr, Fe and Co too low in energy beside many of their compounds, so one that has been made can seem unstable, most of all where that element is among its competing phases.", "r²SCAN can give a metal moments that are too large, or that the real one lacks, and can choose the wrong order."], "structure": {"cell": {"a": 7.002, "c": 3.095}, "sites": [["Hf", "2a", 0, 0, 0], ["Fe", "8i", 0.1717, 0.5833, 0], ["B", "4f", 0.289, 0.289, 0]], "relaxed_in": "r²SCAN", "starting_structure": "a calculated one from the Alexandria database"}, "values": {"mean_charges_e": {"Hf": 1.71, "Fe": 0.06, "B": -0.97}, "mean_basin_volumes_Å3": {"Hf": 12.4, "Fe": 10.8, "B": 10.0}}, "ground_state": {"method": "r²SCAN", "program": "our DFT code", "energy_above_hull_meV_per_atom": 152, "magnetic_order": "ferromagnetic"}, "run_times": {"this_property": ["Our DFT code, r²SCAN single point with Bader charges (14 atoms, 576 k-points, spin-polarised): 38 s on 16 vCPUs (AMD EPYC)."]}}